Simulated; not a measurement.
{"formula": "Eu(OH)2I", "space_group": "P2_1/m", "property": "relaxed structure and formation energy", "method": {"name": "r²SCAN+rVV10", "program": "our DFT code", "known_error": "On layered crystals in our tests, it missed measured formation enthalpies by 0.08 eV per atom and volumes by 1.9% on average. Its competing phases and elements may have used any of our builds. Put on one zero, their energies agreed within 0.13 meV per atom in nine of ten, but about one magnetic run in fifty ended in another state."}, "notes": ["The values with spin–orbit coupling rest on a further run, with no atom moved and the spins started along c. All the others leave it out. In our tests on six compounds, our DFT code and VASP differed by 0.01 eV per atom on average in the coupling's effect on the formation energy.", "The hull is built from a list of measured and predicted phases of these elements, in the same method. Most of those were relaxed by a learned potential and then loosely by DFT, which in a few left the potential's cell as it was.", "The states at the Fermi level are averaged over about 0.1 eV.", "The formation energy leaves out zero-point energy, which matters with so much hydrogen.", "A label such as O1 counts that element's sites, in the structure's order.", "r²SCAN can make the volume of a compound of divalent Eu 5% too small. It also binds trivalent Eu too weakly, by about 0.6 eV for each Eu atom beyond its usual error, in our test against measurement."], "caution": "Some of these results are doubtful; see the notes after them.", "structure": {"cell": {"a": 6.314, "b": 3.874, "c": 7.668, "beta": 108.52}, "sites": [["Eu", "2e", 0.2085, 0.25, 0.4047], ["O", "2e", 0.0522, 0.25, 0.6492], ["O", "2e", 0.6037, 0.25, 0.4238], ["H", "2e", 0.1528, 0.25, 0.7744], ["H", "2e", 0.6196, 0.25, 0.3025], ["I", "2e", 0.7285, 0.25, 0.9447]], "relaxed_in": "r²SCAN+rVV10", "before_relaxation": {"source": "a calculated one, made by putting other elements into a structure from the Materials Project or the Crystallography Open Database and relaxing it with the learned potential PET-OMat", "space_group": "P2_1/m", "cell": {"a": 6.545, "b": 3.88, "c": 7.84, "beta": 104.79}, "sites": [["Eu", "2e", 0.2225, 0.25, 0.4218], ["O", "2e", 0.0234, 0.25, 0.6463], ["O", "2e", 0.5968, 0.25, 0.4082], ["H", "2e", 0.104, 0.25, 0.7705], ["H", "2e", 0.6093, 0.25, 0.2862], ["I", "2e", 0.733, 0.25, 0.9541]]}}, "values": {"formation_energy_eV_per_atom": -1.842, "energy_above_hull_meV_per_atom": 0, "cohesive_energy_eV_per_atom": 4.21, "band_gap_eV": 0.0, "states_at_fermi_level_per_eV_per_atom": 0.75, "unenhanced_sommerfeld_coefficient_mJ_per_K2_per_mol_of_atoms": 1.76, "density_g_per_cm3": 5.84, "volume_Å3_per_atom": 14.82, "magnetic_order": "ferromagnetic", "kind_of_order_is_decided_in_this_method": false, "net_moment_μB_per_formula_unit": 6.21, "formation_energy_with_spin_orbit_eV_per_atom": -1.854, "band_gap_with_spin_orbit_eV": 0.0, "states_at_fermi_level_with_spin_orbit_per_eV_per_atom": 0.73, "dimensions_of_bonding": 3, "is_polar": false, "nearest_neighbours_Å": {"O–H": 0.97, "Eu–O": 2.38, "H–I": 2.82}, "neighbours": {"Eu": "6 O at 2.38 to 2.49 Å and 3 I (2 at 3.43 and 1 at 3.85 Å) [1 more O at 3.87 Å]", "O1": "1 H at 0.97 Å and 3 Eu (1 at 2.38 and 2 at 2.49 Å)", "O2": "1 H at 0.97 Å and 3 Eu (2 at 2.43 and 1 at 2.45 Å)", "H1": "1 O at 0.97 Å, facing 2 I at 2.82 Å (O–H···I 134°)", "H2": "1 O at 0.97 Å, facing 1 I at 3.03 Å (O–H···I 173°)", "I": "2 H at 2.82 Å (bonded to other atoms) and 3 Eu (2 at 3.43 and 1 at 3.85 Å, the nearest two 69° apart)"}, "shortest_distances_of_other_pairs_Å": {"Eu–Eu": 3.87}, "lowest_mixture_of_other_formulas": [{"formula": "EuI3·6H2O", "space_group": "P2/c", "share_of_atoms": 0.407, "formation_energy_eV_per_atom": -1.161, "structure_is_by_analogy": true}, {"formula": "EuOI", "space_group": "P4/nmm", "share_of_atoms": 0.333, "formation_energy_eV_per_atom": -2.538, "structure_is_from": "the Materials Project"}, {"formula": "Eu(OH)3", "space_group": "P6_3/m", "share_of_atoms": 0.259, "formation_energy_eV_per_atom": -1.885, "structure_is_from": "the Materials Project"}], "energy_above_that_mixture_meV_per_atom": -34}, "notes_on_the_results": {"notes": ["DFT reaches this structure both by itself and after a learned potential has taken the relaxation's first steps. No distortion of lower symmetry was looked for, except any that an order of spins or orbitals brings, so the crystal may be unstable against one.", "Through its 6 O and 3 I, Eu shares faces with 2 Eu, and edges with 6 Eu.", "The crystal's strongest bonds, judged by their lengths, formed layers before its relaxation, and now form a three-dimensional network. A bond that joins them, Eu–I, has shortened from 4.21 to 3.85 Å.", "The formation energy is relative to distorted bcc Eu (antiferromagnetic in r²SCAN+rVV10), O₂ molecules, H₂ molecules and solid I₂.", "Another structure of this formula, one built by analogy with a form of SmO₂H₂Cl, in space group Pnma, lies 1 meV per atom above the crystal, which counts as a tie, and has nearly the same volume.", "Its Eu has a moment of about 6 μB, which marks it as trivalent, or nearly so. The real trivalent ion has no moment in its ground state, since its orbital moment, which is left out here, cancels its spin. r²SCAN+rVV10 also puts its one empty majority-spin 4f level at or just above the Fermi level, which closes any real gap or makes it far too narrow.", "The magnetic order is undecided, since the lowest states are too close to rank with confidence.", "It has no gap, as the valence and conduction bands overlap, by at least 0.29 eV. r²SCAN puts europium's filled 4f states too high, which often closes a gap, and then makes its magnetic order unreliable. In that functional the crystal's electrons nearly fill whole bands, so the real one may well be a semiconductor.", "r²SCAN+rVV10 can choose the wrong magnetic order in a metal."]}, "run_times": {"relaxation_and_ground_state": ["Our DFT code, r²SCAN+rVV10 single point, 2 runs (12 atoms, spin-polarised): 20 s (48 k-points) and 20 s (50 k-points) on 4 vCPUs (Intel Xeon).", "Our DFT code, r²SCAN+rVV10 single point, 19 runs (spin-polarised, light settings): from 4 s (12 atoms, 144 k-points) to 31 s (24 atoms, 72 k-points) on 16 vCPUs, summing to 5.3 min.", "Our DFT code, r²SCAN+rVV10 relaxation, 9 runs (spin-polarised): from 10 s (12 atoms, 96 k-points, 2 steps) to 2.1 min (24 atoms, 100 k-points, 10 steps) on 16 vCPUs, summing to 5.8 min.", "Our DFT code, r²SCAN+rVV10 single point with band energies, 2 runs (12 atoms, 528 k-points, spin-polarised): 38 s (bands at 5 k-points) and 40 s (bands at 356 k-points) on 16 vCPUs (Intel Xeon).", "Our DFT code, r²SCAN+rVV10 single point with density of states (12 atoms, 120 k-points, 960-point k-mesh for the density of states, spin-polarised): 29 s on 16 vCPUs (Intel Xeon).", "Our DFT code, r²SCAN+rVV10+SOC single point with density of states (12 atoms, 120 k-points, 960-point k-mesh for the density of states): 60 s on 16 vCPUs (Intel Xeon).", "Together these used 3.7 vCPU-hours."]}}